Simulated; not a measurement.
{"formula": "Sc8HfZr2", "space_group": "C2/m", "property": "Bader charges", "method": {"name": "r²SCAN, with Bader's analysis of the density", "program": "our DFT code", "known_error": "In our tests on over 100 crystals, our DFT code's and VASP's mean charges of an element differed by 0.01 e in the median, and by about 0.3 e at most, in perchlorates, where our DFT code's match a calculation with all the electrons."}, "notes": ["Sites are numbered by element in the order of the structure's list, and are given only where an element's atoms differ by 0.05 e or more.", "A Bader charge is not an oxidation state: in a salt it's usually smaller, and in an alloy it also counts how the atoms share the space.", "Our own script averages the atoms' charges, and gives any maximum of the density on a bond between two like atoms of a non-metal or metalloid to those atoms.", "Electrons between the atoms, as in an electride, count as an atom's unless the density has a maximum there.", "The values leave out spin–orbit coupling."], "caution": "The crystal's structure or ground state is in some doubt; see the notes after the results.", "structure": {"cell": {"a": 16.64, "b": 4.592, "c": 7.253, "beta": 104.92}, "sites": [["Sc", "4i", 0.0873, 0, 0.4495], ["Sc", "4i", 0.1758, 0, 0.9051], ["Sc", "4i", 0.2748, 0, 0.3643], ["Sc", "4i", 0.3692, 0, 0.8247], ["Hf", "2a", 0, 0, 0], ["Zr", "4i", 0.4568, 0, 0.2671]], "relaxed_in": "r²SCAN", "starting_structure": "a calculated one from the Alexandria database"}, "values": {"mean_charges_e": {"Sc": 0.61, "Hf": -1.88, "Zr": -1.49}, "charges_of_unlike_sites_e": {"Sc1": 0.89, "Sc2": 0.71, "Sc3": -0.01, "Sc4": 0.84}, "mean_basin_volumes_Å3": {"Sc": 19.6, "Hf": 38.2, "Zr": 36.4}}, "ground_state": {"method": "r²SCAN", "program": "our DFT code", "energy_above_hull_meV_per_atom": 79, "magnetic_order": "antiferromagnetic"}, "notes_on_the_results": {"notes": ["The remaining notes are on the crystal's structure and ground state.", "DFT often gives a metal weak moments that the real one lacks, so this one's may not be real."]}, "run_times": {"this_property": ["Our DFT code, r²SCAN single point with Bader charges, 2 runs (22 atoms, 240 k-points, spin-polarised): 4.2 to 6.2 min each on 16 vCPUs (AMD EPYC)."]}}